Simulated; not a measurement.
{"formula": "CaAgP3O9", "space_group": "P-1", "property": "Seebeck coefficient against doping and temperature", "of": {"carriers": "holes"}, "method": {"name": "Boltzmann equation at a constant relaxation time, on r²SCAN's bands with spin–orbit coupling", "program": "The DFT code and BoltzTraP2 26.3.1", "known_error": "In our only tests with gaps over 1 eV in r²SCAN, on three oxides and TiCoSb, whose gaps reach 2.2 eV, it fell short of all 14 measured coefficients, typically by a third."}, "notes": ["BoltzTraP2 interpolated the bands from 122 k-points that symmetry leaves distinct, and misses further points near the edges by about 1 meV.", "Each mass is that of one parabolic band with as many holes and the same conductivity or Seebeck coefficient.", "The values without an axis are for grains of all orientations side by side. In so low a symmetry the axes are the conductivity's principal ones, which are found anew at each doping and temperature.", "While one sign of carrier conducts, the coefficient depends on how the relaxation time changes with energy, and not on its length. The second set of values has scattering in proportion to the density of states, which in doped crystals missed measurements by more, nearly always falling short, and sometimes had the wrong sign.", "The highest power factor is sought among the dopings of 10¹⁷ to 10²¹ per cm³ that give the coefficient the carriers' own sign, and leave the Fermi level within 0.5 eV of the gap.", "Doping only moves the Fermi level in the static crystal's bands, which is crude at 10²¹ per cm³. Phonon drag and polarons are left out, and whether the crystal can be so doped or so heated isn't calculated.", "The remaining notes are on the crystal's structure and ground state.", "r²SCAN puts Cu's and Ag's filled d levels too high, so such a compound's gap is typically 0.8 to 1.5 eV too narrow, and can close."], "caution": "Some of these results are doubtful; see the notes after them.", "structure": {"cell": {"a": 6.735, "b": 6.982, "c": 7.732, "alpha": 83.08, "beta": 82.16, "gamma": 83.71}, "sites": [["Ag", "2i", 0.0173, 0.1045, 0.1628], ["Ca", "2i", 0.4929, 0.7713, 0.8655], ["P", "2i", 0.1218, 0.609, 0.2227], ["P", "2i", 0.3223, 0.8277, 0.4448], ["P", "2i", 0.3274, 0.2972, 0.7802], ["O", "2i", 0.1155, 0.3632, 0.7173], ["O", "2i", 0.1776, 0.7566, 0.0712], ["O", "2i", 0.182, 0.4005, 0.2074], ["O", "2i", 0.1953, 0.6648, 0.3975], ["O", "2i", 0.2834, 0.8336, 0.6383], ["O", "2i", 0.2944, 0.009, 0.3242], ["O", "2i", 0.3273, 0.1113, 0.9011], ["O", "2i", 0.4125, 0.4539, 0.8528], ["O", "2i", 0.4483, 0.2641, 0.5917]], "relaxed_in": "r²SCAN", "starting_structure": "a guess, made by putting other elements into another crystal's structure, and relaxing or resizing it with learned potentials"}, "values": {"net_doping_per_cm3": [1e+18, 1e+19, 1e+20, 1e+21], "seebeck_coefficient_microvolt_per_K": {"300 K": [713, 515, 317, 118], "600 K": [758, 559, 360, 158], "900 K": [779, 580, 382, 179]}, "seebeck_coefficient_with_scattering_by_density_of_states_microvolt_per_K": {"300 K": [668, 469, 273, 87], "600 K": [735, 536, 338, 140], "900 K": [764, 566, 367, 166]}, "seebeck_coefficient_by_axis_microvolt_per_K": {"best conducting": {"300 K": [717, 519, 320, 119], "600 K": [755, 557, 358, 155], "900 K": [778, 579, 380, 179]}, "second": {"300 K": [714, 516, 317, 118], "600 K": [760, 562, 363, 161], "900 K": [778, 579, 380, 175]}, "third": {"300 K": [699, 501, 304, 114], "600 K": [760, 561, 363, 164], "900 K": [786, 587, 389, 188]}}, "conductivity_over_relaxation_time_1e18_per_ohm_m_s": {"300 K": [0.0028, 0.028, 0.27, 2.2], "600 K": [0.0016, 0.016, 0.15, 1.3], "900 K": [0.001, 0.01, 0.1, 0.9]}, "conductivity_over_relaxation_time_by_axis_1e18_per_ohm_m_s": {"best conducting": {"300 K": [0.0039, 0.039, 0.38, 3.2], "600 K": [0.0022, 0.022, 0.22, 1.8], "900 K": [0.0014, 0.014, 0.14, 1.3]}, "second": {"300 K": [0.0032, 0.032, 0.32, 2.6], "600 K": [0.0018, 0.018, 0.18, 1.6], "900 K": [0.0012, 0.012, 0.12, 1.1]}, "third": {"300 K": [0.0012, 0.012, 0.12, 0.89], "600 K": [0.00066, 0.0066, 0.065, 0.55], "900 K": [0.00045, 0.0045, 0.044, 0.39]}}, "fermi_level_below_the_valence_band_top_eV": {"300 K": [-0.16, -0.1, -0.04, 0.03], "600 K": [-0.38, -0.26, -0.14, -0.01], "900 K": [-0.61, -0.43, -0.25, -0.06]}, "conductivity_mass_in_electron_masses": {"300 K": [10, 10, 10, 13], "600 K": [18, 18, 18, 21], "900 K": [27, 27, 27, 31]}, "seebeck_mass_in_electron_masses": {"300 K": [5.5, 5.5, 5.4, 4.4], "600 K": [3.9, 3.9, 3.8, 3.3], "900 K": [3.0, 3.0, 3.0, 2.7]}, "highest_power_factor_over_relaxation_time_1e10_W_per_m_K2_s": {"300 K": 4.0, "600 K": 3.5, "900 K": 3.0}, "doping_at_that_power_factor_per_cm3": {"300 K": 4e+20, "600 K": 6e+20, "900 K": 8e+20}, "seebeck_coefficient_at_that_power_factor_microvolt_per_K": {"300 K": 192, "600 K": 200, "900 K": 203}, "gap_of_these_bands_eV": 3.61}, "ground_state": {"method": "r²SCAN", "program": "dft", "energy_above_hull_meV_per_atom": 0, "magnetic_order": "none"}, "notes_on_the_results": {"notes": ["The holes are so heavy that they may hop rather than move in bands, which the calculation assumes.", "The bands have a gap of 3.61 eV, against a gap of 3.67 eV without spin–orbit coupling.", "Within 0.3 eV of their top, the valence bands have maxima at the zone-boundary point k = (0, 0.5, 0.5) (one valley) and at the zone-boundary point k = (0, 0.5, 0) (one valley, 0.13 eV lower). Here k is in the reciprocal axes of the conventional cell. Valleys with a barrier of under 15 meV between them count as one."]}, "run_times": {"this_property": ["r²SCAN+SOC single point with band energies, 3 runs (28 atoms, 36 k-points): from 30 s (bands at 7 k-points) to 2.6 min (bands at 93 k-points) on 16 vCPUs (Intel Xeon), summing to 4.0 min.", "BoltzTraP2, band interpolation and Boltzmann transport (28 atoms, 9 bands, 122 irreducible k-points): 4 s on 4 vCPUs (AMD EPYC).", "BoltzTraP2, band interpolation and search for valleys (28 atoms, 9 bands, 122 irreducible k-points): 3 s on 4 vCPUs (AMD EPYC).", "Together these used 64 vCPU-minutes."]}}